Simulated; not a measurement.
{"formula": "Pd8AgSn2", "space_group": "Immm", "property": "plasma frequency and Fermi velocity", "method": {"name": "r²SCAN", "program": "The DFT code and BoltzTraP2 26.3.1", "known_error": "In our tests on 28 metals, its plasma frequencies missed the measured ones by 13% in the median and were mostly too high, most of all in the magnets Fe and FeSn, at 1.7 and 2.6 times the measured."}, "notes": ["BoltzTraP2 interpolated the bands from 1319 irreducible k-points. The sums over the Fermi surface are at 300 K, without spin–orbit coupling. The plasma frequency is Drude's, unscreened. All electrons are taken to have one mean free path λ, which isn't calculated. Correlations that make electrons heavier are left out."], "structure": {"cell": {"a": 4.168, "b": 7.267, "c": 12.021}, "sites": [["Pd", "4g", 0, 0.2909, 0], ["Pd", "4i", 0, 0, 0.1529], ["Pd", "8l", 0, 0.2295, 0.3404], ["Ag", "2b", 0, 0.5, 0.5], ["Sn", "4j", 0.5, 0, 0.3146]], "relaxed_in": "r²SCAN", "starting_structure": "a calculated one from the Alexandria database"}, "values": {"plasma_frequency_eV": 4.64, "rms_fermi_velocity_1e5_m_per_s": 6.59, "resistivity_times_mean_free_path_1e-16_ohm_m2": 16.2, "lowest_plasma_frequency_eV": 4.37, "highest_plasma_frequency_eV": 5.12, "resistivity_times_mean_free_path_along_best_axis_1e-16_ohm_m2": 14.1, "resistivity_times_mean_free_path_along_worst_axis_1e-16_ohm_m2": 17.5}, "ground_state": {"method": "r²SCAN", "program": "dft", "energy_above_hull_meV_per_atom": 43, "magnetic_order": "none"}, "notes_on_the_results": {"notes": ["The plasma frequency is 5.12 eV along a, 4.40 along b and 4.37 along c, with a root mean square of 4.64. On their own k-mesh, these sums have 0.31 states per eV and atom at the Fermi level.", "The resistivity times λ is 14.1 × 10⁻¹⁶ Ω m² along a, 17.4 along c and 17.5 along b, with a harmonic mean of 16.2."]}, "run_times": {"this_property": ["r²SCAN single point with band energies, 8 runs (11 atoms, 240 k-points): from 8 s (bands at 77 k-points) to 60 s (bands at 659 k-points) on 16 vCPUs, summing to 2.9 min.", "BoltzTraP2, band interpolation and Boltzmann transport, 4 runs (11 atoms): from 6 s (5 bands, 77 irreducible k-points) to 14 s (6 bands, 1,319 irreducible k-points) on 4 vCPUs (Intel Xeon), summing to 39 s.", "Together these used 50 vCPU-minutes."]}}